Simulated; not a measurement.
{"formula": "Sr3Ti5O12", "space_group": "C2/c", "property": "refractive index and optical absorption", "method": {"name": "r²SCAN+U by independent particles, moved to HSE06's gap, without excitons, local fields, phonons or spin–orbit coupling", "program": "dft", "known_error": "We have no test on magnets, and in our tests on 54 other crystals with direct gaps over 1.2 eV, it missed the refractive index measured below the gap by 3% on average."}, "notes": ["In a magnet one shift for all transitions is crude, and those within an ion's own shell, which colour many such crystals, are missing.", "HSE06 can hold up moments and open a false gap in a compound that is really a metal, as many with one d electron or a mixed valence are.", "The onsets share the error of HSE06's gap. In our tests on seven magnetic oxides of Ti or V, HSE06's gap was 0.9 to 2.2 eV wider than the measured one.", "Coordinates of k are in the reciprocal axes of the conventional cell.", "The remaining notes are on the crystal's structure and ground state.", "r²SCAN+U can choose the wrong magnetic order, or give one to a crystal that really has none.", "A U can give moments to a compound with one d electron that really has none, as it does the metal SrVO₃, and VO₂, whose ions really pair.", "With a U, an order of the d orbitals can distort a crystal far more than it really does."], "caution": "The crystal's structure or ground state is in some doubt; see the notes after the results.", "structure": {"cell": {"a": 12.89, "b": 18.274, "c": 11.15, "beta": 125.16}, "sites": [["Sr", "4e", 0, 0.1251, 0.25], ["Sr", "4e", 0, 0.6257, 0.25], ["Sr", "8f", 0.0619, 0.3129, 0.1245], ["Sr", "8f", 0.1862, 0.0627, 0.8742], ["Ti", "4a", 0, 0, 0], ["Ti", "4b", 0, 0.5, 0], ["Ti", "4c", 0.25, 0.25, 0], ["Ti", "4d", 0.25, 0.25, 0.5], ["Ti", "8f", 0.0639, 0.1877, 0.6249], ["Ti", "8f", 0.1877, 0.4384, 0.3736], ["Ti", "8f", 0.2494, 0.1258, 0.2487], ["O", "8f", 0.0098, 0.094, 0.613], ["O", "8f", 0.0561, 0.2552, 0.916], ["O", "8f", 0.0892, 0.4009, 0.605], ["O", "8f", 0.0981, 0.21, 0.4883], ["O", "8f", 0.1105, 0.4939, 0.9166], ["O", "8f", 0.1356, 0.0519, 0.1979], ["O", "8f", 0.1361, 0.4443, 0.1809], ["O", "8f", 0.1428, 0.0408, 0.4911], ["O", "8f", 0.1467, 0.3449, 0.3856], ["O", "8f", 0.1858, 0.1985, 0.3002], ["O", "8f", 0.205, 0.192, 0.8129], ["O", "8f", 0.2343, 0.3459, 0.8996]], "relaxed_in": "r²SCAN+U (U = 1.4 eV on Ti)", "starting_structure": "a calculated one from the Alexandria database"}, "values": {"refractive_index_at_long_wavelengths": 2.02, "electronic_permittivity": 4.07, "refractive_index_at_589_nm": 2.11, "refractive_index_at_589_nm_by_polarisation": {"along c": 2.09, "perpendicular to the bc plane": 2.11, "along b": 2.13}, "abbe_number": null, "onset_of_direct_absorption_at_1_per_μm_eV": 2.51, "onset_above_band_gap_eV": 0.13, "onset_of_direct_absorption_at_10_per_μm_eV": 5.64, "direct_absorption_at_589_nm_per_μm": 0, "efficiency_of_an_ideal_solar_cell_0.5_μm_thick_by_direct_absorption_percent": 11.8}, "ground_state": {"method": "r²SCAN+U", "program": "dft", "energy_above_hull_meV_per_atom": 31, "magnetic_order": "antiferromagnetic", "kind_of_order_is_decided_in_this_method": false}, "notes_on_the_results": {"notes": ["Every transition is moved up by 0.90 eV, which makes the least direct gap 2.41 eV, as in HSE06. The band gap in HSE06 is 2.37 eV, and without phonons nothing is absorbed between the two.", "The transition across r²SCAN+U's least direct gap, at a point near k = (0, 0.51, 0.17), is forbidden or nearly so: its Kane energy 2|p|²/m is under 0.01 eV. No transition at that point up to 3.0 eV higher has a mean Kane energy of 1 eV.", "The polarisations' onsets lie close together: their spread, from where one reaches 1 per μm to where all do, is 0.03 eV.", "Up to 9 eV, the mean ε₂, smoothed by 0.1 eV, has peaks of 0.94 at 2.7 eV, 0.79 at 4.0 eV and 5.2 at 7.5 eV.", "The mean index rises by 0.2603 from 656 to 486 nm, for an Abbe number of 4.3, which doesn't count, since the crystal absorbs at or near those wavelengths.", "Sunlight (AM1.5G) offers 7.8 mA/cm² above the band gap of 2.37 eV, of which a film 500 nm thick on a mirror, with no reflection at its front, absorbs 6.2. With only the radiative loss of a perfect absorber with that gap, a film's efficiency would be 11.8%.", "The remaining notes are on the crystal's structure and ground state.", "The crystal's structure is within 0.1 Å of space group Ia-3d.", "The crystal's relaxation began in space group Ia-3d with 80 atoms in the primitive cell, and didn't keep that symmetry.", "The magnetic order is undecided, since the lowest states are too close to rank with confidence."]}, "run_times": {"this_property": ["HSE06 single point with band energies (80 atoms, 4 k-points, bands at 1 k-point, spin-polarised): 2.2 min on 32 vCPUs (AMD EPYC).", "r²SCAN+U single point with independent-particle optics (80 atoms, 36 k-points, 715 bands, k·p interpolation between the k-points, spin-polarised): 10 min on 16 vCPUs (Intel Xeon 6975P-C).", "r²SCAN+U single point with independent-particle optics (80 atoms, 36 k-points, 1 k-point for the optics, 271 empty bands, spin-polarised): 35 min on 16 vCPUs (Intel Xeon).", "Together these used 13 vCPU-hours."]}}